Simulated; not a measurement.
{"step": "CHCCHCHC* → CCHCHC* + CH*", "face": "NbSi₂(10-12)", "about": "Part of a network of reactions for the thermal atomic layer deposition of NbSi2 on itself. The slab was cut from the crystal at rev-vdW-DF2's lattice (a = 4.810, c = 6.607 Å), and is 7.6 Å thick, with its lowest 52% of atoms held and Si outermost. In rev-vdW-DF2 it had the lowest surface energy, by only 1 to 3%, of 24 endings of 6 low-index faces that aren't polar, each in its smallest cell, at chemical potentials midway between those of the film's equilibria with its two neighbouring solids. In rev-vdW-DF2's tests of this slab with Cl, CO and an adatom, a finer k-mesh than the energies' moved an energy of adsorption by up to 0.006 eV (0.5%), a wider cell (where the site was the same) by 0.01 eV (1.0%), and more held layers by 0.03 eV (2.5%), where the percentages are of those energies' mean size.", "method": "Plane-wave PAW DFT in our DFT code. rev-vdW-DF2 made the structures and vibrations, from starts that learned potentials proposed, and r²SCAN+rVV10, optB88-vdW and RPBE are single points on those structures. optB88-vdW is close kin to rev-vdW-DF2, so their agreement shows little, and RPBE has no dispersion, so it binds large fragments too weakly. A star marks what is adsorbed. Each fragment is alone in its cell on a clean face, where a film that grows is crowded and rough. Energies are electronic, with no zero-point energy unless they say so. The slab is Nb27Si60, with its lowest 45 atoms held, in a cell of 1.53 nm² by 22.5 Å, with a dipole correction. Its k-mesh is 2×2 shifted for structures and 3×3 shifted for energies, which are extrapolated from a Gaussian smearing of 0.2 eV. Each energy had a search for lower electronic states. rev-vdW-DF2's also tested for a magnet, and the other methods have spin only where it found one. Wavenumbers are with the slab held still, so by the reduced mass the stretch of a bond to one of its atoms is too low, by up to about half where that atom is much the lighter. Reactants and products are each at their lowest found, and apart, from runs that aren't among those timed here. Atoms count as bonded within 1.22 times the sum of their covalent radii plus 0.1 Å, and hollows of different stacking aren't told apart.", "search": "The learned potential PET-MAD began 18 scans and 40 guesses with the bonds half made, and refined the lowest, which it also tried at 24 other places. Another learned potential climbed from 32 copies of the lowest tops. DFT tried 4 of the lowest paths, and a lower one may exist. Moves between sites and conformers are taken to be faster than the step. One calculator jumped between all these structures, which is the likely cause of any warning on its trajectory's energy.", "known_errors": ["Against 15 barriers of small molecules on Ru, Rh, Ir and NiAl, derived from measurements (three are those of functionals that match molecular beams, one of them RPBE), the mean absolute error was 0.41 eV (46% of the mean size) in rev-vdW-DF2, 0.50 (55%) in r²SCAN+rVV10, 0.35 (39%) in optB88-vdW and 0.16 (18%) in RPBE. On average rev-vdW-DF2 put the 7 from the gas 0.56 eV (77%) too low, the 5 splittings on the surface 0.29 eV (31%) too low and the 3 recombinations 0.28 eV (22%) too high. In rev-vdW-DF2, 29 differences between them of over 0.2 eV (0.87 on average) were 58% off, and 86% had the right sign. So rev-vdW-DF2 missed our pass mark (0.2 eV and 25%, with differences under 50% off and 85% right in sign). RPBE met it. Trends between faces are barely tested. No measured case had a halogen, a precursor or a large ligand, or was on Mo or a silicide.", "A random 162 steps were searched again on PET-MAD alone, about three times as hard and from another seed. In rev-vdW-DF2 its top was over 0.1 eV lower (about 14% of a typical barrier) in 24, and that much higher in 11. Only 10 of the lower ones were converged saddles that lead to the products, and those were at most 0.5 eV lower.", "As a test of the program alone, VASP made r²SCAN+rVV10 single points on the same structures for 1099 steps of smaller fragments without spin. Its barriers differed from our DFT code's by a mean 0.004 eV (0.6% of their mean size), and by at most 0.03."], "outcome": "The top is a saddle that was converged on DFT's forces, with a negative curvature along its mode. DFT relaxations from its two sides gave the structures before and after it. Those could stop at 0.05 eV/Å, so either may be a shelf and no true minimum.", "top_above_the_reactants_eV": {"rev-vdW-DF2": 1.45, "r²SCAN+rVV10": 1.66, "optB88-vdW": 1.39, "RPBE": 1.49, "range": "0.27 eV, 18% of their mean size (0.27 eV without RPBE)"}, "reaction_energy_eV": {"rev-vdW-DF2": -0.37, "r²SCAN+rVV10": -0.54, "optB88-vdW": -0.4, "RPBE": -0.3, "range": "0.24 eV, 60% of their mean size (0.17 eV without RPBE)", "signs": "agree"}, "rates": {"about": "By transition-state theory, at kT/h over the highest in free energy of the top and the two sides, with no tunnelling, diffusion or count of equivalent paths. Where two fragments meet, a constant is per site, and is to be multiplied by both coverages. The adsorbate's atoms vibrate harmonically on a rigid slab, with imaginary modes and those under 50 cm⁻¹ raised to that, which understates the entropy of what is loosely bound.", "°C": [200, 300, 400], "forward": {"rev-vdW-DF2_zero_point_change_to_the_top_eV": -0.05, "rev-vdW-DF2_prefactor_over_the_top_at_300_°C_per_s": "7.2e+12", "log10_rate_constant_per_s": {"rev-vdW-DF2": [-2.1, 0.6, 2.4], "r²SCAN+rVV10": [-4.4, -1.3, 0.8], "optB88-vdW": [-1.5, 1.1, 2.8], "RPBE": [-2.5, 0.2, 2.1], "range": [2.9, 2.4, 2.0], "range_without_RPBE": [2.9, 2.4, 2.0]}}, "backward": {"rev-vdW-DF2_zero_point_change_to_the_top_eV": -0.04, "rev-vdW-DF2_prefactor_over_the_top_at_300_°C_per_s": "9.4e+12", "log10_rate_constant_per_s": {"rev-vdW-DF2": [-6.0, -2.6, -0.3], "r²SCAN+rVV10": [-10.1, -6.0, -3.1], "optB88-vdW": [-5.7, -2.4, -0.1], "RPBE": [-5.7, -2.4, -0.1], "range": [4.4, 3.6, 3.0], "range_without_RPBE": [4.4, 3.6, 3.0]}}}, "in_rev-vdW-DF2": {"apart": {"CHCCHCHC*": "C to 2 Nb and 1 Si; C to 1 Nb; C to 1 Si; C to 1 Nb and 1 Si (×2)", "CH*": "C to 1 Nb and 2 Si", "CCHCHC*": "C to 1 Nb and 2 Si (×2); C to 1 Nb (×2)"}, "along_the_path": {"before": {"eV_against_the_top_on_the_structures_mesh": -1.18, "parting_C6–C7_Å": 1.48, "bonded": "C to 1 Nb and 2 Si; C to 1 Nb (×2); C to 2 Nb and 1 Si; C to 1 Nb and 1 Si"}, "top": {"eV_against_the_top_on_the_structures_mesh": 0.0, "parting_C6–C7_Å": 2.38, "bonded": "C to 1 Nb and 2 Si; C to 1 Nb (×2); C to 2 Nb and 1 Si; C to 1 Nb and 1 Si"}, "after": {"eV_against_the_top_on_the_structures_mesh": -0.01, "parting_C6–C7_Å": 2.57, "bonded": "C to 1 Nb and 2 Si; C to 1 Nb (×2); C to 2 Nb and 1 Si; C to 1 Nb and 1 Si"}}, "at_the_top": {"bonds_to_the_slab_Å": {"C1–Si(s)": [1.81, 1.92], "C1–Nb(s)": [2.43], "C2–Nb(s)": [2.44], "C4–Nb(s)": [2.4], "C6–Si(s)": [1.9], "C6–Nb(s)": [2.19, 2.32], "C7–Si(s)": [1.82], "C7–Nb(s)": [2.07]}, "own_bonds_Å": {"C1–C2": 1.41, "C2–H3": 1.09, "C2–C4": 1.43, "C4–H5": 1.09, "C4–C6": 1.43, "C7–H8": 1.09}, "bader_charge_e": -3.82, "bader_charges_e": {"C1": -1.5, "C2": -0.11, "H3": 0.06, "C4": -0.14, "H5": 0.04, "C6": -1.11, "C7": -1.14, "H8": 0.08}, "work_function_eV": {"clean": 4.98, "with_it": 4.64}, "d_band_centre_of_the_bonded_atoms_when_clean_eV": 0.62, "largest_move_of_a_slab_atom_Å": 0.75, "wavenumbers_cm-1": "138 260 306 348 395 451 465 475 556 585 648 709 758 814 846 869 1042 1129 1202 1311 1376 3031 3070 3078", "structure_Å": "C1 0.00 0.00 0.79; C2 -1.13 -0.67 1.30; H3 -2.05 -0.17 1.62; C4 -1.01 -2.09 1.29; H5 -1.80 -2.73 1.70; C6 0.18 -2.61 0.69; C7 -0.48 -4.85 1.09; H8 -0.33 -4.87 2.17; Nb(s) -0.84 -1.39 -1.01; Si(s) 0.15 1.40 -0.33; Si(s) 1.45 -1.21 0.46; Nb(s) 0.53 -4.31 -0.63; Si(s) -1.89 -5.47 0.12"}}, "doubts": ["Some of these results are doubtful; see the notes after them."], "notes_on_the_results": {"doubts": ["On a rigid slab the saddle has no imaginary mode, so its lowest one is left out of the rates."]}, "run_times": ["a search for a fragment's poses with the learned potential PET-MAD (95 atoms): 662 s on 16 vCPUs (AMD EPYC).", "a search for a step's saddles with the learned potential PET-MAD (95 atoms): 928 s on 16 vCPUs (Intel Xeon).", "rev-vdW-DF2 search for a saddle and its ends in our DFT code, with the learned potential PET-MAD choosing the steps, 2 runs (95 atoms): 627 to 719 s each on 16 vCPUs (AMD EPYC, Intel Xeon).", "rev-vdW-DF2 relaxation of a slab in our DFT code (87 atoms): 33 s on 16 vCPUs (AMD EPYC).", "rev-vdW-DF2 single point on a slab in our DFT code, with a search for lower electronic states, 3 runs (87 to 95 atoms): 16 to 243 s each on 16 vCPUs (AMD EPYC).", "r²SCAN+rVV10 single point on a slab in our DFT code, with a search for lower electronic states, 2 runs (87 to 95 atoms): 126 s each on 16 vCPUs (AMD EPYC).", "optB88-vdW single point on a slab in our DFT code, with a search for lower electronic states, 2 runs (87 to 95 atoms): 36 to 39 s each on 16 vCPUs (AMD EPYC).", "RPBE single point on a slab in our DFT code, with a search for lower electronic states, 2 runs (87 to 95 atoms): 31 to 33 s each on 16 vCPUs (AMD EPYC).", "searches for saddles and their ends with a learned potential, and not DFT (95 atoms): 7 s on one shared H100.", "rev-vdW-DF2 force constants of an adsorbate by finite differences in our DFT code, 2 runs (95 atoms): 287 to 358 s each on 16 vCPUs (AMD EPYC)."]}